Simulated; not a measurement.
{"formula": "Ce4NS3Cl3", "space_group": "Cmc2_1", "property": "lattice thermal conductivity", "of": {"temperature_K": 300}, "method": {"name": "the phonons' Boltzmann equation with three-phonon, four-phonon and isotope scattering but none by spins, and wave-like tunnelling between branches, on forces from r²SCAN", "program": "The DFT code, phono3py 4.13 and FourPhonon 1.3, with our own scripts for the force constants", "known_error": "In our tests near 300 K, some in PBEsol, crystals that were too anharmonic for this method or had imaginary modes came out at 0.3 to 4 times the measured value."}, "notes": ["The crystal is taken as perfectly ordered, and any mixing of its elements on one kind of site, as in a solid solution, would usually lower the conductivity, and greatly if their masses differ widely.", "An element's sites are numbered in the order in which the structure lists them.", "Wavevectors q are in the reciprocal axes of the conventional cell.", "The remaining notes are on the crystal's structure and ground state.", "r²SCAN leaves the 4f electron of trivalent Ce at the Fermi level, which can make an insulator a metal. A partly filled 4f shell has several states in r²SCAN, and a calculation can end in one that is up to 0.1 eV per atom above the lowest.", "r²SCAN can choose the wrong magnetic order, or give one to a crystal that really has none."], "caution": "Some of these results are doubtful; see the notes after them.", "values": {"conductivity_W_per_m_K": null}, "structure": {"cell": {"a": 9.366, "b": 16.211, "c": 6.947}, "sites": [["Ce", "4a", 0, 0.1597, 0], ["Ce", "4a", 0, 0.2983, 0.4571], ["Ce", "8b", 0.1993, 0.1021, 0.4578], ["N", "4a", 0, 0.1668, 0.3437], ["S", "4a", 0, 0.0285, 0.7285], ["S", "8b", 0.2004, 0.2333, 0.7422], ["Cl", "4a", 0, 0.3721, 0.0707], ["Cl", "8b", 0.1966, 0.4344, 0.5655]], "relaxed_in": "r²SCAN", "starting_structure": "a calculated one from the Materials Project"}, "ground_state": {"method": "r²SCAN", "program": "dft", "energy_above_hull_meV_per_atom": 0, "magnetic_order": "ferrimagnetic"}, "notes_on_the_results": {"notes": ["The conductivity isn't settled, since at 300 K the calculated widths of its phonons are on average 9.6% of their frequencies, and we trust this perturbation theory only up to 8%. Without four-phonon scattering, whose calculated rates are unsure once they are so high, the mean width would be 6.2%. The fitted force constants give no imaginary phonon.", "The solution itself came to 0.54 W/(m K), as a mean over directions. That and the figures below may be far off, and count as no values. In our tests, crystals that were too anharmonic mostly came out at 0.4 to 0.9 times their measured conductivities, but CuI at 4 times. The force constants were fitted to the forces in 70 randomly displaced supercells, with Born charges found by perturbation theory with PBEsol+U, on the crystal as relaxed in that, with a U of 4 eV on Ce.", "By direction, the solution came to 0.46 W/(m K) along a, 0.44 along b and 0.70 along c.", "The forces are those of the ferrimagnetic state that was calculated, at 0 K. Its spins then have less symmetry than the crystal, so the fit averages the force constants over their domains, and misses the harmonic forces by 0.5%. Heat that the spins carry is left out, and so is their scattering of phonons. That scattering would lower the lattice's part, above all where the spins are disordered. In our test at 300 K, MnF₂, MnO and MnTe, and NiO and Fe₂O₃ with a U, came out at 0.7 to 1.4 times their measured conductivities, but Cr₂O₃ at 3.4 times.", "The heat capacity is 1.60 MJ/(m³ K). In displacements as large as classical thermal motion's, the cubic forces are 16% of the harmonic ones. The strongest bonds set that figure, which says little of a loosely held atom. Over all the modes, most of which carry little heat, the phonons' widths are on average 9.6% of their frequencies, and would be 6.2% without four-phonon scattering. Four-phonon collisions make 19% of the scattering of those that carry the heat.", "Half of the heat is carried by phonons below 39 cm⁻¹, and nine tenths below 396, in a spectrum that reaches 498 and whose widest gap runs from 282 to 391. Half is carried by free paths of over 2.5 nm, in modes that hold 0.76% of the heat capacity. Half is carried by phonons that are faster than 1.7 km/s, and half by those that live longer than 1.4 ps. These medians follow whichever modes still carry the heat, so more scattering can raise them.", "By frequency, in steps of 50 cm⁻¹ from zero, the shares of the heat are 53, 12, 10, 7, 6, 2, 0, 1, 4 and 5%. By branch, counted from the lowest at each wavevector, the first 6 carry 10, 13, 4, 25, 1 and 2%, and the other 60 together 45%.", "These are the 8 modes with the largest shares of the heat on this mesh of 270 wavevectors, each with its number of equivalent wavevectors, its frequency, speed and lifetime, and their joint share: branch 4 at q = (0, 0, 1/9), ×2, 25 cm⁻¹, 4.6 km/s, 26 ps, 17.2%; branch 2 at q = (0, 0, 1/9), ×2, 10 cm⁻¹, 1.9 km/s, 29 ps, 3.2%; branch 4 at q = (1/5, 0, 1/9), ×4, 36 cm⁻¹, 3.5 km/s, 3.4 ps, 3.0%; branch 2 at q = (0, 1/3, 0), ×2, 12 cm⁻¹, 1.8 km/s, 20 ps, 2.8%; branch 1 at q = (0, 0, 1/9), ×2, 10 cm⁻¹, 1.8 km/s, 27 ps, 2.7%; branch 2 at q = (1/5, 0, 0), ×2, 14 cm⁻¹, 1.9 km/s, 13 ps, 2.2%; branch 4 at q = (1/5, 0, 0), ×2, 31 cm⁻¹, 3.6 km/s, 3.0 ps, 1.8%; branch 1 at q = (1/5, 0, 0), ×2, 14 cm⁻¹, 1.9 km/s, 9.7 ps, 1.7%. The modes nearest Γ also stand for the longer waves that the mesh misses, so their shares, and those of the lowest frequencies, depend on the mesh. The four-phonon rates are sampled at random, so the lifetime and share of a mode that is scattered mostly that way can be far off.", "It would be 20% higher without four-phonon scattering, the same with one isotope of each element, and the same by relaxation times, which treat every collision as resisting the flow. Tunnelling between modes gives 52% of it, or 0.28 W/(m K), which is left out of the shares of the heat above. Our own correction for the longest sound waves, which phono3py's mesh samples poorly, gives 6% of the conductivity. In grains of 100 nm, whose walls scatter every phonon, it is 0.49 W/(m K), or 91% as much. That includes 0.28 W/(m K) of tunnelling, which was calculated again with the walls' scattering added to the modes' widths. Of the heat in those grains, tunnelling aside, half is carried below 67 cm⁻¹ and nine tenths below 404, and the lowest three branches carry 25%. With tunnelling, the conductivity within such a grain is 0.45 W/(m K) along a, 0.43 along b and 0.60 along c. Tunnelling isn't calculated again for the mean values without four-phonon scattering and with one isotope of each element, but is held at 0.28 W/(m K).", "By the fitted force constants, the lowest optical mode at Γ is 23 cm⁻¹, moving the atoms mostly along b, with 83% of its kinetic energy on Ce (74% on Ce1) and 13% on S; and the lowest mode of the waves that double the cell, at q = (1/2, 1/2, 0), is 21 cm⁻¹, with 81% of its kinetic energy on Ce (65% on Ce1 and 15% on Ce3) and 15% on S. Under 40 cm⁻¹ the fit can be off by tens of cm⁻¹, and can hide a weak instability. A mode can be low because its atoms are heavy, so these shares needn't show which atom is held most loosely.", "At 300 K its phonons are strongly damped. Heat then also shifts their frequencies, which is left out, and can change the value by a third or more.", "Its harmonic spectrum, by frozen waves, isn't settled, since with the k-points and the smearing of the runs for the forces, and no atom moved, a moment ended 1.9 μB from its value in the relaxed crystal. So its stability isn't known, and the same may have spoilt the numbers here.", "The remaining notes are on the crystal's structure and ground state.", "The crystal's relaxation began in space group P6_3mc with 22 atoms in the primitive cell, and didn't keep that symmetry.", "Beside the open 4f shell of trivalent Ce, the gap in r²SCAN usually opens at the 4f levels, and one of this size was typically a third of HSE06's in our tests."]}, "run_times": {"this_property": ["Drawing of randomly displaced supercells: 2 s on 4 vCPUs (AMD EPYC).", "r²SCAN single point, 74 runs (spin-polarised): from 99 s (66 atoms, 4 k-points) to 33 min (110 atoms, 12 k-points) on 16 vCPUs, summing to 7.1 h.", "PBEsol+U single point, with its SCF unconverged (22 atoms, 24 k-points, spin-polarised): 9.1 min on 16 vCPUs (AMD EPYC).", "PBEsol+U single point, 3 runs (22 atoms, spin-polarised): from 73 s to 22 min (both of those: 24 k-points) on 16 vCPUs (AMD EPYC), summing to 30 min.", "PBEsol+U single point, 2 runs (22 atoms, 12 k-points, spin-polarised, light settings): 84 to 89 s each on 4 vCPUs (AMD EPYC).", "PBEsol+U search for the lowest filling of the orbitals (22 atoms, 8 k-points, spin-polarised, light settings): 13 min on 16 vCPUs (AMD EPYC).", "PBEsol+U search for the lowest filling of the orbitals (22 atoms, 8 k-points, spin-polarised, light settings): 1.9 min on 4 vCPUs (AMD EPYC).", "PBEsol+U relaxation (22 atoms, 24 k-points, spin-polarised, 9 steps): 9.5 min on 16 vCPUs (AMD EPYC).", "PBEsol+U single point with band energies, 3 runs (22 atoms, 80 k-points, spin-polarised): from 2.8 min (bands at 15 k-points) to 4.0 min (bands at 107 k-points) on 16 vCPUs (AMD EPYC), summing to 11 min.", "PBEsol+U DFPT permittivity and Born charges with their ground state (22 atoms, 36 k-points, 6×6×6 k-mesh for the field's response in a reduced basis, spin-polarised): 16 min on 32 vCPUs (AMD EPYC).", "phono3py and FourPhonon, phonon Boltzmann transport with three-phonon scattering and randomly sampled four-phonon processes, after a fit of force constants to given forces (22 atoms, 270 three-phonon q-points): 5.2 min on 16 vCPUs (Intel Xeon).", "Together these used 143 vCPU-hours."]}}